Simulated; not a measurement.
{"formula": "Mn7F16", "space_group": "R-3", "property": "phonon spectrum", "method": {"name": "harmonic phonons by finite displacements in r²SCAN+U", "program": "The DFT code for the forces and phonopy 4.13 for the interpolation, with our own scripts for the force constants and sums", "known_error": "In our tests of r²SCAN on magnetic insulators, mostly with a U, the highest optical frequency at Γ, without any longitudinal shift, was typically 1% from the measured one and at worst 35% (17 crystals), and the entropy, which lacks the spins' part, up to 22% too low (4)."}, "notes": ["The force constants are from frozen waves at 8 distinct wavevectors, on a superlattice that is at least 12 Å across.", "Its magnetic state has less symmetry than its space group, as has any distortion that comes with it, which can split modes, and where it makes two kinds of one named point, the softer is listed.", "The LO–TO splitting is from Born charges and ε∞ found by perturbation theory with PBEsol+U, on the crystal as relaxed in PBEsol+U, with a U of 3.9 eV on Mn, so the longitudinal modes and the highest frequency are less sure than the rest.", "The optical frequencies at Γ are without the shift of the longitudinal modes.", "The sums over the modes are given whether or not the crystal survives to each temperature, and leave out anharmonicity, thermal expansion and the spins' part.", "An instability between the calculated wavevectors could be missed, as could a weak one to a uniform strain.", "The Debye temperature is that of a Debye spectrum with the same mean frequency, and can lie far from the usual one, which rests on the sound waves.", "The dispersion's lines are in the reciprocal axes of the conventional cell, and run from Γ up to the wave that doubles the primitive cell. A point with * is interpolated, which is least sure for the lowest branches, and can make a real mode imaginary. At ζ = 0 the longitudinal modes have their shift for that direction. The moments make some equivalent directions unlike. Each line is only one of those, and its indices don't say which.", "Wavevectors q are in the reciprocal axes of the conventional cell.", "The remaining notes are on the crystal's structure and ground state.", "In our tests on five chlorides and bromides, the gap in r²SCAN with a U was up to 1.5 eV too narrow. We have tested no fluoride, whose gap may be several eV too narrow.", "r²SCAN+U can choose the wrong magnetic order, or give one to a crystal that really has none."], "values": {"has_imaginary_modes": false, "highest_frequency_cm-1": 592, "optical_frequencies_at_gamma_cm-1": [73, 81, 82, 83, 90, 90, 104, 105, 110, 114, 115, 137, 138, 151, 152, 153, 164, 176, 177, 185, 192, 199, 204, 212, 213, 215, 215, 230, 231, 236, 246, 251, 251, 251, 251, 257, 276, 285, 286, 288, 295, 298, 301, 302, 322, 322, 324, 329, 346, 360, 360, 368, 370, 372, 373, 377, 385, 386, 414, 416, 417, 431, 431, 570, 570, 581], "highest_longitudinal_frequency_at_gamma_cm-1": 592, "frequencies_at_zone_boundary_cm-1": {"q = (0, 0, 3/2)": [42, 42, 56, 59, 59, 84, 95, 95, 102, 110, 110, 120, 121, 122, 127, 127, 128, 155, 158, 159, 171, 176, 177, 190, 193, 193, 201, 205, 219, 222, 224, 224, 224, 250, 253, 253, 271, 272, 274, 275, 276, 291, 296, 298, 303, 304, 305, 319, 321, 322, 331, 360, 360, 368, 370, 372, 373, 379, 390, 391, 410, 418, 419, 423, 424, 433, 570, 570, 584], "q = (1/2, 0, 1/2)": [54, 59, 63, 70, 74, 76, 89, 94, 99, 103, 109, 110, 121, 134, 137, 140, 144, 148, 156, 160, 170, 175, 183, 188, 190, 202, 205, 216, 216, 219, 219, 237, 242, 242, 245, 247, 250, 254, 263, 266, 272, 272, 282, 292, 305, 308, 309, 314, 318, 331, 343, 345, 364, 369, 377, 382, 387, 388, 388, 404, 410, 412, 422, 424, 424, 438, 573, 575, 587], "q = (0, 1/2, 1)": [54, 55, 64, 74, 82, 88, 92, 93, 96, 102, 105, 116, 124, 129, 137, 140, 145, 152, 153, 164, 171, 175, 180, 186, 188, 194, 200, 201, 216, 220, 222, 226, 237, 243, 246, 250, 254, 258, 264, 271, 281, 285, 290, 296, 299, 304, 305, 311, 321, 325, 342, 348, 363, 368, 375, 379, 381, 390, 390, 407, 410, 417, 418, 419, 424, 433, 573, 576, 587]}, "dispersion_cm-1": {"(ζ, 0, 0)": {"ζ = 0": [0, 0, 0, 73, 81, 82, 83, 90, 90, 104, 105, 110, 114, 129, 137, 138, 151, 153, 159, 164, 176, 177, 185, 192, 199, 204, 212, 213, 215, 219, 230, 236, 238, 246, 251, 251, 251, 257, 269, 276, 285, 286, 288, 295, 298, 301, 322, 322, 323, 324, 329, 346, 360, 364, 368, 370, 372, 377, 385, 386, 414, 416, 417, 430, 431, 431, 570, 581, 592], "ζ = 3/4*": [47, 48, 62, 67, 74, 82, 87, 88, 99, 106, 109, 115, 122, 130, 133, 137, 144, 148, 163, 166, 169, 170, 186, 187, 190, 194, 199, 202, 213, 217, 226, 226, 238, 240, 249, 251, 262, 264, 269, 278, 281, 289, 293, 294, 298, 305, 309, 315, 317, 327, 335, 356, 362, 364, 372, 377, 380, 384, 391, 401, 410, 413, 417, 422, 426, 432, 572, 578, 582], "ζ = 3/2": [54, 56, 63, 74, 83, 88, 92, 93, 97, 102, 105, 116, 123, 128, 137, 140, 144, 152, 153, 165, 171, 176, 181, 185, 188, 194, 200, 200, 216, 221, 223, 226, 237, 242, 246, 250, 254, 258, 264, 271, 282, 286, 291, 296, 299, 303, 304, 312, 320, 325, 342, 348, 363, 368, 375, 379, 382, 390, 391, 405, 410, 416, 419, 419, 427, 433, 573, 576, 587]}, "(ζ, ζ, 0)": {"ζ = 0": [0, 0, 0, 73, 81, 82, 83, 90, 90, 104, 105, 110, 114, 129, 137, 138, 151, 153, 159, 164, 176, 177, 185, 192, 199, 204, 212, 213, 215, 219, 230, 236, 237, 246, 251, 251, 251, 257, 269, 276, 285, 286, 288, 295, 298, 301, 322, 322, 323, 324, 329, 346, 360, 364, 368, 370, 372, 377, 385, 386, 414, 416, 417, 430, 431, 431, 570, 581, 592], "ζ = 1/3*": [50, 51, 69, 76, 77, 79, 83, 92, 95, 97, 112, 118, 125, 129, 135, 141, 143, 149, 155, 156, 165, 177, 181, 188, 191, 198, 205, 214, 215, 217, 223, 227, 238, 244, 245, 250, 257, 261, 264, 270, 275, 277, 283, 291, 296, 299, 304, 310, 321, 330, 346, 348, 366, 369, 379, 382, 387, 390, 395, 405, 411, 413, 417, 422, 425, 428, 574, 580, 581], "ζ = 1/2": [54, 55, 64, 74, 82, 88, 92, 93, 96, 102, 105, 116, 124, 129, 137, 140, 145, 152, 153, 164, 171, 175, 180, 186, 188, 194, 200, 201, 216, 220, 222, 226, 237, 243, 246, 250, 254, 258, 264, 271, 281, 285, 290, 296, 299, 304, 305, 311, 321, 325, 342, 348, 363, 368, 375, 379, 381, 390, 390, 407, 410, 417, 418, 419, 424, 433, 573, 576, 587]}, "(0, 0, ζ)": {"ζ = 0": [0, 0, 0, 73, 81, 82, 83, 90, 90, 104, 105, 110, 114, 115, 137, 138, 152, 153, 153, 164, 176, 177, 185, 192, 199, 204, 212, 213, 215, 215, 230, 231, 242, 246, 251, 251, 251, 251, 257, 276, 285, 286, 290, 295, 301, 302, 310, 322, 323, 324, 329, 360, 360, 368, 370, 372, 373, 377, 385, 386, 414, 416, 417, 425, 431, 431, 570, 570, 591], "ζ = 3/4*": [26, 26, 51, 70, 72, 72, 91, 91, 92, 108, 108, 109, 117, 118, 132, 133, 150, 156, 157, 163, 173, 174, 175, 191, 199, 201, 201, 205, 220, 221, 225, 228, 229, 248, 248, 251, 262, 263, 274, 275, 283, 283, 291, 297, 302, 303, 311, 320, 322, 323, 330, 360, 360, 368, 369, 373, 373, 378, 387, 388, 413, 416, 417, 428, 428, 430, 570, 570, 588], "ζ = 3/2": [42, 42, 56, 59, 59, 84, 95, 95, 102, 110, 110, 120, 121, 122, 127, 127, 128, 155, 158, 159, 171, 176, 177, 190, 193, 193, 201, 205, 219, 222, 224, 224, 224, 250, 253, 253, 271, 272, 274, 275, 276, 291, 296, 298, 303, 304, 305, 319, 321, 322, 331, 360, 360, 368, 370, 372, 373, 379, 390, 391, 410, 418, 419, 423, 424, 433, 570, 570, 584]}}, "density_of_states": {"bin_width_cm-1": 40, "percent_of_modes": [0, 7, 10, 10, 11, 10, 12, 11, 5, 10, 10, 0, 0, 0, 4]}, "mean_frequency_cm-1": 255, "mean_frequency_by_element_cm-1": {"Mn": 222, "F": 269}, "debye_temperature_of_the_mean_frequency_K": 488, "widest_gap_cm-1": 132, "branch_groups": [{"branches": 66, "range_cm-1": [0, 438], "kinetic_energy_percent": {"F": 70, "Mn": 30}}, {"branches": 3, "range_cm-1": [570, 592], "kinetic_energy_percent": {"F": 62, "Mn": 38}}], "zero_point_energy_meV_per_atom": 47.3, "vibrational_free_energy_meV_per_atom": {"50 K": 47, "100 K": 45, "200 K": 32, "298 K": 10, "600 K": -98, "1000 K": -298}, "vibrational_entropy_J_per_K_mol_atoms": {"50 K": 2.1, "100 K": 7.1, "200 K": 17.4, "298 K": 25.5, "600 K": 41.6, "1000 K": 54.1}, "isochoric_heat_capacity_J_per_K_mol_atoms": {"50 K": 4.3, "100 K": 10.9, "200 K": 18.6, "298 K": 21.6, "600 K": 24.0, "1000 K": 24.6}, "isochoric_specific_heat_at_298_K_J_per_g_K": 0.721, "mean_on_site_force_constant_N_per_m": {"Mn": 215, "F": 99}, "rms_displacement_along_one_axis_at_298_K_Å": {"Mn": 0.098, "F": 0.129}, "rms_displacement_along_one_axis_at_0_K_Å": {"Mn": 0.045, "F": 0.068}, "rms_displacement_by_axis_at_298_K_Å": {"Mn": {"c": 0.09, "perpendicular to c": 0.101}, "F": {"c": 0.126, "perpendicular to c": 0.131}}}, "structure": {"cell": {"a": 6.472, "c": 25.952}, "sites": [["Mn", "3a", 0, 0, 0], ["Mn", "18f", 0.0033, 0.3665, 0.887], ["F", "6c", 0, 0, 0.2366], ["F", "6c", 0, 0, 0.4289], ["F", "18f", 0.0173, 0.2798, 0.1379], ["F", "18f", 0.009, 0.2365, 0.9582]], "relaxed_in": "r²SCAN+U (U = 1.7 eV on Mn)", "starting_structure": "a calculated one from the Materials Project"}, "ground_state": {"method": "r²SCAN+U", "program": "dft", "energy_above_hull_meV_per_atom": 30, "magnetic_order": "antiferromagnetic"}, "notes_on_the_results": {"notes": ["The zone's boundary is listed only where a wave doubles the cell. The softest mode there has 59% of its kinetic energy on Mn and 41% on F, and moves the atoms mostly perpendicular to c. F moves furthest.", "The forces are those of its calculated antiferromagnetic order at 0 K."]}, "run_times": {"this_property": ["r²SCAN+U single point, 325 runs (spin-polarised): from 27 s (46 atoms, 48 k-points) to 7.2 min (92 atoms, 24 k-points) on 16 vCPUs, summing to 13 h.", "PBEsol+U single point, 2 runs (46 atoms, spin-polarised): 22 s (18 k-points) and 34 s (60 k-points) on 16 vCPUs (Intel Xeon).", "PBEsol+U relaxation (46 atoms, 18 k-points, spin-polarised, 6 steps): 22 s on 16 vCPUs (Intel Xeon).", "PBEsol+U single point with band energies, 2 runs (46 atoms, 60 k-points, spin-polarised): 81 s (bands at 81 k-points) and 1.9 min (bands at 44 k-points) on 16 vCPUs (Intel Xeon).", "PBEsol+U DFPT permittivity and Born charges with their ground state (46 atoms, 36 k-points, further k-points of its own for the field's response, spin-polarised): 1.7 min on 16 vCPUs (AMD EPYC).", "phonopy, phonon spectrum and thermal properties from given force constants (23 atoms): 12 s on 4 vCPUs (AMD EPYC).", "phonopy, phonon density of states from given force constants (23 atoms): 6 s on 4 vCPUs (AMD EPYC).", "phonopy, phonon dispersion from given force constants (23 atoms): 1 s on 4 vCPUs (AMD EPYC).", "Together these used 210 vCPU-hours."]}}